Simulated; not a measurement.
{"formula": "Na3Fe(NH3)(CN)5·7H2O", "space_group": "P-1", "property": "Mössbauer parameters", "of": {"nucleus": "57Fe"}, "method": {"name": "r²SCAN+rVV10", "program": "dft", "known_error": "In our tests its isomer shifts missed 37 measured ones by 0.07 mm/s on average, and its splittings were typically a quarter off, but far more in FeSi, FeP and FeSe and where d orbitals are nearly degenerate."}, "notes": ["The parameters are for atoms at rest. Velocities are for the γ ray of 14.41 keV. The splitting has the sign of eQVzz, for the excited level's tabulated quadrupole moment Q of +160 mb (Stone, IAEA, INDC(NDS)-0833, 2021).", "The isomer shift is against α-iron, at room temperature, from the density at the nucleus by a straight line that is fitted to the measured shifts of 37 sites.", "The remaining notes are on the crystal's structure and ground state.", "The gap in r²SCAN+rVV10 is typically 20 to 30% too narrow, by our tests."], "caution": "The crystal's structure or ground state is in some doubt; see the notes after the results.", "values": {"sites": {"Fe": {"isomer_shift_mm_per_s": -0.14, "quadrupole_splitting_mm_per_s": 0.68, "Vzz_1e21_V_per_m2": 4.06, "asymmetry": 0.14, "Vzz_axis": "towards a neighbouring C"}}}, "structure": {"cell": {"a": 8.135, "b": 9.379, "c": 11.165, "alpha": 92.97, "beta": 102.44, "gamma": 114.12}, "sites": [["Na", "2i", 0.0052, 0.0781, 0.2612], ["Na", "2i", 0.0366, 0.3348, 0.9525], ["Na", "2i", 0.3659, 0.1273, 0.6504], ["Fe", "2i", 0.3476, 0.6215, 0.6555], ["C", "2i", 0.1355, 0.4938, 0.7056], ["C", "2i", 0.2304, 0.7537, 0.6028], ["C", "2i", 0.4428, 0.2481, 0.397], ["C", "2i", 0.4465, 0.7381, 0.8095], ["C", "2i", 0.4659, 0.4933, 0.7078], ["O", "2i", 0.0844, 0.1462, 0.6433], ["O", "2i", 0.0808, 0.3161, 0.1735], ["O", "2i", 0.1323, 0.9468, 0.1342], ["O", "2i", 0.2219, 0.6242, 0.0406], ["O", "2i", 0.3111, 0.3431, 0.9359], ["O", "2i", 0.3206, 0.0238, 0.84], ["O", "2i", 0.3357, 0.8698, 0.3312], ["N", "2i", 0.0036, 0.4174, 0.7395], ["N", "2i", 0.1567, 0.8362, 0.5761], ["N", "2i", 0.238, 0.4844, 0.4823], ["N", "2i", 0.3119, 0.1676, 0.4296], ["N", "2i", 0.4556, 0.5835, 0.2561], ["N", "2i", 0.4923, 0.1889, 0.0892], ["H", "2i", 0.0038, 0.1409, 0.5626], ["H", "2i", 0.0245, 0.383, 0.198], ["H", "2i", 0.2158, 1.0191, 0.092], ["H", "2i", 0.0931, 0.2376, 0.6932], ["H", "2i", 0.0971, 0.4407, 0.4536], ["H", "2i", 0.2134, 0.3863, 0.2025], ["H", "2i", 0.2294, 0.7668, 0.3214], ["H", "2i", 0.2188, 0.9299, 0.202], ["H", "2i", 0.2675, 0.3888, 0.4802], ["H", "2i", 0.2896, 0.5461, 0.4163], ["H", "2i", 0.3217, 0.9389, 0.3921], ["H", "2i", 0.306, 0.6818, 0.9919], ["H", "2i", 0.3037, 0.6231, 0.1182], ["H", "2i", 0.3697, 0.9452, 0.8474], ["H", "2i", 0.3744, 0.0871, 0.9225], ["H", "2i", 0.3825, 0.3045, -0.0042], ["H", "2i", 0.3909, 0.391, 0.8825]], "relaxed_in": "r²SCAN+rVV10", "starting_structure": "a measured one from the Crystallography Open Database"}, "ground_state": {"method": "r²SCAN+rVV10", "program": "dft", "energy_above_hull_meV_per_atom": 111, "magnetic_order": "none"}, "notes_on_the_results": {"notes": ["By Löwdin's projections, Fe's d orbitals hold 6.80 electrons, and dxy + dx²−y² − (dxz + dyz)/2 − dz² is +0.03, with z along the axis of Vzz. These counts move charge from anions to cations, so they compare only between sites with like neighbours, and to about 0.03 electron. A positive imbalance makes Vzz more positive, but uneven p orbitals, which aren't counted, often outweigh it.", "The remaining notes are on the crystal's structure and ground state.", "Its volume ends 6% smaller than in the measured structure from which it began."]}, "run_times": {"this_property": ["r²SCAN+rVV10 single point with electric field gradients (78 atoms, 60 k-points): 54 s on 16 vCPUs (AMD EPYC).", "r²SCAN+rVV10 single point (78 atoms, 60 k-points): 73 s on 16 vCPUs (AMD EPYC).", "Together these used 34 vCPU-minutes."]}}